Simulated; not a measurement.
{"formula": "Ba2AlSnSe5", "space_group": "Cmc2_1", "property": "Bader charges", "method": {"name": "r²SCAN+rVV10, with Bader's analysis of the density", "program": "our DFT code", "known_error": "In our tests on over 100 crystals, our DFT code's and VASP's mean charges of an element differed by 0.01 e in the median, and by about 0.3 e at most, in perchlorates, where our DFT code's match a calculation with all the electrons."}, "notes": ["Sites are numbered by element in the order of the structure's list, and are given only where an element's atoms differ by 0.05 e or more.", "A Bader charge is not an oxidation state: in a salt it's usually smaller, and in an alloy it also counts how the atoms share the space.", "Our own script averages the atoms' charges, and gives any maximum of the density on a bond between two like atoms of a non-metal or metalloid to those atoms.", "Electrons between the atoms, as in an electride, count as an atom's unless the density has a maximum there.", "The values leave out spin–orbit coupling."], "values": {"mean_charges_e": {"Ba": 1.45, "Al": 2.19, "Sn": 1.12, "Se": -1.24}, "charges_of_unlike_sites_e": {"Se1": -1.4, "Se2": -1.03, "Se3": -1.21, "Se4": -1.13, "Se5": -1.44}, "mean_basin_volumes_Å3": {"Ba": 26.8, "Al": 6.7, "Sn": 20.6, "Se": 35.9}}, "structure": {"cell": {"a": 4.192, "b": 18.833, "c": 13.182}, "sites": [["Ba", "4a", 0, 0.1143, 0], ["Ba", "4a", 0, 0.1278, 0.3661], ["Al", "4a", 0, 0.4399, 0.2522], ["Sn", "4a", 0, 0.2116, 0.6562], ["Se", "4a", 0, 0.0423, 0.6536], ["Se", "4a", 0, 0.2879, 0.016], ["Se", "4a", 0, 0.3164, 0.3068], ["Se", "4a", 0, 0.3516, 0.6809], ["Se", "4a", 0, 0.5014, 0.407]], "relaxed_in": "r²SCAN+rVV10", "starting_structure": "a calculated one from the Alexandria database"}, "ground_state": {"method": "r²SCAN+rVV10", "program": "our DFT code", "energy_above_hull_meV_per_atom": 56, "magnetic_order": "none"}, "run_times": {"this_property": ["Our DFT code, r²SCAN+rVV10 single point with Bader charges (18 atoms, 180 k-points): 51 s on 16 vCPUs (AMD EPYC)."]}}